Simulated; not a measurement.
{"material": "amorphous Si₈₀B₂₀ oxynitride with 30% N", "nominal_atomic_percent": {"B": 7.54, "N": 18.69, "O": 43.61, "Si": 30.16}, "how_its_cells_were_made": "The learned potential PET-MAD-S 1.6 cooled 6 melts of about 100 atoms (starting temperature 4200 to 4500 K) at 120 K/ps, with its pressure corrected to DFT's, to 45% of their starting temperature, and then to 300 K in a few ps. VASP, in r²SCAN+rVV10 without spin, then relaxed each glass's atoms and volume at 0 K. Springs kept the hot anions from pairing. So fast a quench leaves more disorder than a real glass has, and the composition may really crystallise or unmix.", "caution": "Some of these results are doubtful; see the notes after them.", "cell": "Number 2 of 6. One cell's values scatter about the glass's.", "atoms_in_the_cell": {"B": 8, "N": 18, "O": 43, "Si": 29}, "structure": {"method": "A learned potential's quench, last relaxed in r²SCAN+rVV10 by our DFT code.", "cubic_cell_side_angstrom": 11.065, "positions_angstrom": {"B": [[10.06, 6.28, 7.31], [3.74, 6.35, 1.79], [10.49, 4.18, 9.34], [3.64, 2.06, 1.48], [3.79, 3.91, 2.6], [7.76, 4.55, 0.34], [5.42, 7.78, 0.42], [3.03, 2.11, 4.1]], "N": [[10.27, 9.86, 9.44], [4.14, 0.13, 9.17], [8.5, 3.17, 3.59], [4.23, 6.76, 5.19], [6.75, 7.55, 0.98], [10.73, 5.32, 6.37], [8.88, 7.72, 2.2], [1.4, 0.71, 9.5], [3.19, 2.68, 2.67], [0.48, 5.96, 0.77], [6.46, 9.01, 5.66], [4.26, 1.76, 0.43], [6.46, 6.89, 6.81], [10.69, 3.51, 1.94], [4.21, 5.16, 2.66], [10.28, 1.12, 3.19], [2.61, 6.85, 2.54], [2.2, 5.33, 5.03]], "O": [[4.15, 2.27, 4.84], [6.04, 2.3, 2.98], [7.01, 9.52, 3.1], [2.59, 5.27, 10.15], [10.1, 3.86, 10.58], [2.08, 7.21, 7.04], [5.81, 9.19, 8.31], [5.09, 5.02, 9.7], [7.13, 3.8, 1.24], [10.99, 0.36, 5.69], [8.75, 5.51, 0.8], [9.19, 2.86, 6.11], [10.48, 0.95, 0.2], [10.22, 9.51, 3.99], [8.37, 10.99, 4.91], [1.9, 1.59, 4.53], [5.78, 2.5, 9.4], [4.4, 6.9, 0.79], [0.41, 8.37, 2.0], [8.29, 8.78, 7.89], [0.78, 2.67, 6.68], [6.65, 2.54, 5.53], [0.19, 6.21, 3.55], [8.18, 1.43, 1.51], [7.5, 4.54, 10.11], [9.5, 10.18, 1.59], [7.68, 4.95, 5.46], [2.45, 9.49, 8.24], [10.45, 7.48, 7.85], [2.38, 0.6, 6.95], [0.23, 5.28, 9.18], [6.47, 7.08, 3.76], [5.76, 0.24, 4.55], [6.67, 4.28, 7.72], [3.79, 7.24, 8.92], [11.06, 3.69, 4.5], [10.07, 3.45, 8.32], [6.22, 0.06, 10.36], [1.37, 7.56, 9.72], [5.04, 8.82, 10.72], [9.0, 7.59, 10.22], [3.54, 5.09, 7.54], [8.79, 5.86, 7.71]], "Si": [[9.97, 11.06, 4.47], [9.66, 0.73, 1.58], [5.31, 9.98, 9.6], [7.49, 2.64, 2.33], [1.16, 6.06, 10.26], [3.04, 6.1, 6.36], [10.5, 3.59, 6.76], [8.41, 7.22, 0.59], [7.22, 7.99, 2.62], [10.04, 8.95, 2.47], [0.91, 6.85, 2.21], [5.67, 1.83, 4.49], [3.27, 6.08, 3.94], [5.07, 1.23, 10.12], [8.0, 3.38, 5.18], [10.41, 4.65, 0.89], [6.85, 8.53, 7.28], [10.2, 2.88, 3.33], [0.47, 5.23, 4.84], [2.37, 7.95, 8.48], [3.76, 5.63, 9.08], [7.41, 5.51, 6.96], [5.86, 7.4, 5.26], [2.52, 0.04, 8.52], [6.25, 4.01, 9.23], [9.58, 8.51, 8.88], [6.96, 10.22, 4.59], [1.24, 1.26, 6.04], [11.06, 0.08, 10.0]]}}, "density": {"method": "The volume that VASP's r²SCAN+rVV10 gave after the learned potential's quench.", "known_error": "It was 4% from the measured density (root mean square) in 45 oxide glasses and dense films.", "g_per_cm3": 2.26}, "thermal_conductivity": {"method": "Calculated by the harmonic theory of Allen and Feldman, in r²SCAN+rVV10 without spin, by our plane-wave PAW DFT code. That relaxed the cell's atoms again at its volume, to 0.003 eV/Å, and found its force constants by perturbation theory, at 500 eV and Γ. They were interpolated to 4×4×4 wavevectors, with the long-ranged forces of the Born charges. A mode's diffusivity sums its couplings to the others by the heat flux, and we gave that sum's delta function a Gaussian's standard deviation of 1.7 meV, which is four spacings of the lower half of the modes. The modes have Bose–Einstein statistics, and the structure is frozen at every temperature. Anharmonicity, the long free paths of sound waves, any electrons' heat and a film's interfaces are left out.", "known_error": "It usually reads low, and it failed its check on films. For about 55 bulk oxide glasses at room temperature, it gave a median 0.8 of the measured value, and 0.65 to 1.1 for eight in ten. About a quarter of those were measured as diffusivities, which we multiplied by our own heat capacities. For 19 oxide and nitride films the median was 0.8 too, but that range was 0.5 to 1.6, and it predicted the changes between one laboratory's films no better than assuming none. In–Zn and In–Ga–Zn oxides read 0.45 to 0.75, and no oxide of Hf or Zr could be checked. Other temperatures are nearly unchecked, and the cold values can be much lower still, as Si₃N₄'s was at 100 K.", "at_300_k_w_per_m_k": 0.921, "along_x_y_and_z_at_300_k_w_per_m_k": [0.763, 0.924, 1.08], "by_temperature_w_per_m_k": {"100 K": 0.43, "150 K": 0.613, "200 K": 0.747, "250 K": 0.846, "300 K": 0.921, "400 K": 1.03, "500 K": 1.09, "600 K": 1.13}}, "dielectric_response": {"method": "Perturbation theory in r²SCAN+rVV10 by our DFT code, on a shifted 2×2×2 mesh, with the ions' part from the harmonic modes at Γ. One soft mode can dominate that part in a cell.", "known_error": "These weren't themselves checked against measurements. In 356 oxide cells both constants were a median 2% above those of a method in VASP, whose static constant erred by about 25% against measured oxides. That one was 1.6 to 1.8 times too high for five of nine films with much La or Zr, and only 0.4 to 0.6 of the four highest measured constants, those of Nb₂O₅, SrTa₂O₆, LaLuO₃ and a bismuth borate.", "electronic_dielectric_constant": 2.54, "static_dielectric_constant": 4.62, "mean_born_charges_e": {"B": 2.12, "N": -1.97, "O": -1.71, "Si": 3.18}}, "notes_on_the_results": {"caution": ["In this cell, as last relaxed in r²SCAN+rVV10 by our DFT code, boron has only two neighbours within 2 Å at 2 of 8 sites. The learned potential's fast quench often leaves such atoms, which a real glass needn't have. In r²SCAN+rVV10, cells with them typically have a harmonic mode at 1,800 to 2,100 cm⁻¹, which cells without them lack."]}, "run_times": ["r²SCAN+rVV10 relaxation, perturbation theory with a field and Allen–Feldman sums in our DFT code (98 atoms): 374 s on 16 vCPUs (AMD EPYC)."]}